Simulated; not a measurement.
{"material": "amorphous Sn₃₈Ga₃₂In₃₀ oxide", "family": "amorphous oxide semiconductors", "design": {"base": "Sn", "second": "In", "second_percent": 30, "third": "Ga", "third_percent": 32, "fourth": null, "fourth_percent": 0}, "nominal_atomic_percent": {"Ga": 11.9, "In": 11.15, "O": 62.83, "Sn": 14.13}, "method": "One cell of this glass, which learned potentials quenched from the melt and DFT then relaxed. One cell's values scatter about the glass's. Springs kept the hot anions from pairing. So fast a quench leaves more disorder than a real glass has, and the composition may really crystallise or unmix. VASP then calculated the cells in r²SCAN+rVV10 at one k-point, without spin. A cell counts as relaxed if no force is over 0.15 eV/Å. A learned potential proposes how the ions follow a strain or a field, and directions in which it slides are pinned. That can leave one cell's modulus a fifth too high. The moduli are Voigt's averages, an upper bound. Neighbours are counted within 1.32 times the cation's usual distance to its three nearest anions, and their means are over the cations. The mean bond length averages each kind of bond's median. The formation energy is from the elements' crystals and molecules, whose runs had their own cutoff and k-meshes, with no correction. The electrons' responses are plain r²SCAN's. The spectrum is of independent electrons on a finer mesh, with the empty bands raised by HSE06's shift. Tauc's line is fitted where α is 30,000 to 200,000 per cm, and no gap is given where it ends well below the cells' lowest transitions. The index is at 633 nm, from ε∞ in a finite field, with that spectrum's dispersion.", "check_against_measurements": {"summary": "Against measurements on dense films and bulk glasses of oxides and oxynitrides, this method's mean error, and its root-mean-square error in a change, were: density 1% low and 5% (45 cases); Young's modulus 18% low and 21% (29 cases); index 1% high and 3% (34 cases); dielectric constant κ 3% low and 37% (76 cases); Tauc gap 13% low and 23% (31 cases, and 1 with no value). Over amorphous materials of all sorts, they were 1% high and 2% for 50 bond lengths, and 1% high and 13% for 53 coordination numbers. No formation energy or thermal conductivity was compared.", "properties": {"density": {"bar": "met", "least_change_taken_as_resolved": "12%"}, "Young's modulus": {"bar": "missed, with an error in a change of 21% (23% among films), against a bar of 11% and 64% for predicting no change", "least_change_taken_as_resolved": "26%"}, "refractive index": {"bar": "missed, with an error in a change of 4.1% among films, against a bar of 3.5% and 19% for predicting no change", "least_change_taken_as_resolved": "7%"}, "dielectric constant κ": {"bar": "missed, with an error in a change of 37% (45% among films), against a bar of 15% and 90% for predicting no change", "least_change_taken_as_resolved": "57%"}, "mean bond length": {"bar": "missed, with an error in a change of 2.7% among films, against a bar of 2% and 22% for predicting no change", "least_change_taken_as_resolved": "4%"}, "mean coordination number": {"bar": "missed, with an error in a change of 13% (15% among films), against a bar of 10% and 69% for predicting no change", "least_change_taken_as_resolved": "17%"}}}, "atoms_in_the_cell": {"Ga": 12, "In": 12, "O": 64, "Sn": 14}, "density_g_per_cm3": 6.332, "youngs_modulus_gpa": 113.385, "mean_coordination": 5.553, "mean_bond_length_angstrom": 2.054, "formation_energy_ev_per_atom": -1.834, "bulk_modulus_gpa": 124.136, "shear_modulus_gpa": 42.064, "failures": [], "structure_from_the_learned_potential": {"cubic_cell_side_angstrom": 10.878, "positions_angstrom": {"Ga": [[9.551, 4.784, 10.828], [9.806, 8.228, 10.787], [0.053, 5.471, 6.558], [7.588, 1.016, 10.345], [3.979, 2.668, 5.904], [6.769, 9.493, 5.449], [7.463, 5.556, 5.769], [1.048, 5.869, 9.593], [3.947, 8.678, 6.921], [2.37, 3.056, 8.93], [10.316, 2.861, 5.319], [5.007, 4.471, 3.749]], "In": [[0.311, 8.692, 7.684], [0.062, 0.543, 0.029], [5.737, 0.48, 7.913], [3.675, 10.236, 4.323], [0.569, 9.063, 2.913], [9.587, 2.468, 2.466], [6.085, 7.42, 3.31], [10.23, 10.849, 5.457], [10.775, 5.461, 3.221], [3.026, 6.322, 5.272], [4.089, 6.035, 8.874], [2.356, 0.388, 7.615]], "O": [[0.373, 10.717, 7.351], [9.499, 4.429, 1.754], [3.993, 0.547, 9.047], [7.311, 7.551, 5.192], [10.798, 3.698, 6.899], [5.501, 9.256, 4.127], [5.668, 2.746, 4.249], [0.407, 6.6, 7.95], [6.01, 8.966, 7.163], [1.834, 10.576, 3.37], [3.108, 2.585, 10.604], [10.078, 7.439, 3.2], [4.283, 9.427, 0.171], [4.094, 6.308, 3.339], [7.621, 4.974, 10.549], [4.106, 0.62, 2.176], [8.49, 9.642, 4.489], [9.246, 1.608, 6.51], [9.39, 0.784, 9.563], [8.098, 8.101, 10.103], [9.358, 5.835, 5.499], [7.144, 8.955, 1.839], [6.714, 10.323, 9.723], [4.032, 10.508, 6.531], [1.551, 5.487, 1.957], [0.286, 3.468, 3.735], [2.036, 10.806, 0.108], [2.769, 2.404, 7.276], [2.996, 3.127, 2.656], [0.664, 4.247, 10.508], [2.552, 6.962, 10.225], [10.04, 0.423, 3.303], [0.702, 2.017, 1.533], [0.739, 1.512, 5.22], [9.267, 3.834, 9.138], [3.386, 1.42, 4.686], [0.939, 1.834, 9.115], [5.52, 6.933, 1.219], [7.283, 5.988, 7.631], [6.513, 5.481, 4.168], [7.581, 3.843, 6.566], [2.377, 4.858, 8.616], [1.036, 5.91, 5.078], [3.865, 4.393, 5.22], [7.081, 0.796, 3.374], [5.66, 7.454, 9.425], [10.368, 6.483, 10.63], [5.906, 1.499, 0.455], [4.099, 6.826, 7.018], [0.141, 8.868, 5.322], [2.091, 8.316, 1.571], [7.144, 2.074, 8.879], [10.007, 9.524, 1.282], [8.609, 1.092, 1.1], [3.738, 5.044, 0.533], [2.528, 9.034, 8.277], [7.031, 0.255, 6.224], [3.028, 8.416, 5.259], [8.68, 2.883, 4.34], [0.305, 9.037, 9.83], [9.033, 8.4, 7.175], [5.749, 3.875, 2.048], [5.386, 4.46, 9.36], [5.523, 2.283, 6.788]], "Sn": [[8.399, 10.415, 2.508], [3.143, 6.639, 1.569], [7.181, 2.124, 5.507], [10.052, 2.171, 8.253], [1.774, 1.751, 3.505], [5.659, 1.824, 2.45], [7.336, 7.878, 8.215], [7.26, 4.075, 8.592], [2.35, 8.958, 10.359], [3.977, 0.701, 0.14], [6.186, 8.709, 0.053], [5.785, 4.986, 0.427], [2.012, 3.68, 1.038], [9.317, 7.84, 5.094]]}}, "structure_relaxed_by_dft": {"cubic_cell_side_angstrom": 10.872, "positions_angstrom": {"Ga": [[9.557, 4.771, 10.818], [9.801, 8.224, 10.797], [0.079, 5.464, 6.557], [7.579, 1.016, 10.345], [3.978, 2.679, 5.898], [6.755, 9.478, 5.45], [7.471, 5.548, 5.759], [1.055, 5.872, 9.584], [3.927, 8.685, 6.907], [2.367, 3.059, 8.935], [10.301, 2.863, 5.325], [5.001, 4.474, 3.741]], "In": [[0.296, 8.701, 7.686], [0.072, 0.543, 0.043], [5.729, 0.476, 7.913], [3.677, 10.242, 4.292], [0.574, 9.061, 2.922], [9.569, 2.478, 2.469], [6.104, 7.41, 3.297], [10.199, 10.844, 5.463], [10.779, 5.463, 3.225], [3.036, 6.343, 5.246], [4.093, 6.038, 8.839], [2.35, 0.399, 7.587]], "O": [[0.351, 10.73, 7.36], [9.499, 4.44, 1.762], [3.979, 0.541, 9.042], [7.309, 7.538, 5.202], [10.805, 3.689, 6.908], [5.485, 9.222, 4.128], [5.653, 2.739, 4.255], [0.398, 6.611, 7.948], [6.005, 8.965, 7.171], [1.834, 10.585, 3.333], [3.112, 2.575, 10.608], [10.068, 7.441, 3.196], [4.279, 9.409, 0.164], [4.1, 6.317, 3.322], [7.619, 4.95, 10.55], [4.14, 0.57, 2.187], [8.483, 9.628, 4.482], [9.222, 1.607, 6.512], [9.38, 0.765, 9.577], [8.093, 8.105, 10.097], [9.369, 5.824, 5.486], [7.135, 8.955, 1.841], [6.685, 10.321, 9.743], [4.039, 10.517, 6.516], [1.563, 5.477, 1.966], [0.299, 3.466, 3.74], [2.041, 10.799, 0.129], [2.761, 2.415, 7.271], [3.022, 3.093, 2.65], [0.674, 4.238, 10.5], [2.562, 6.962, 10.217], [10.024, 0.439, 3.311], [0.696, 2.026, 1.539], [0.732, 1.498, 5.235], [9.266, 3.805, 9.134], [3.367, 1.42, 4.691], [0.939, 1.819, 9.128], [5.539, 6.92, 1.207], [7.311, 5.978, 7.637], [6.522, 5.472, 4.147], [7.577, 3.837, 6.556], [2.379, 4.866, 8.592], [1.05, 5.909, 5.064], [3.857, 4.41, 5.219], [7.06, 0.789, 3.381], [5.659, 7.436, 9.416], [10.364, 6.478, 10.622], [5.894, 1.526, 0.456], [4.128, 6.831, 6.983], [0.145, 8.869, 5.326], [2.071, 8.302, 1.569], [7.135, 2.067, 8.873], [9.995, 9.533, 1.291], [8.577, 1.114, 1.114], [3.734, 5.035, 0.526], [2.513, 9.026, 8.265], [7.033, 0.251, 6.221], [2.996, 8.435, 5.234], [8.666, 2.887, 4.336], [0.309, 9.032, 9.832], [9.028, 8.401, 7.168], [5.742, 3.873, 2.038], [5.38, 4.451, 9.33], [5.519, 2.284, 6.797]], "Sn": [[8.388, 10.417, 2.512], [3.142, 6.636, 1.555], [7.172, 2.119, 5.507], [10.051, 2.141, 8.255], [1.754, 1.758, 3.515], [5.651, 1.828, 2.452], [7.336, 7.87, 8.212], [7.261, 4.066, 8.581], [2.348, 8.958, 10.353], [3.979, 0.694, 0.146], [6.18, 8.691, 0.054], [5.776, 4.977, 0.408], [2.022, 3.673, 1.045], [9.317, 7.833, 5.091]]}}, "run_times": ["melt and quench on the learned potential PET-MAD-S 1.6, 6 runs (97 to 102 atoms): 6,411 to 10,142 s each on 4 vCPUs (AMD EPYC).", "r²SCAN+rVV10 relaxation in VASP, 6 runs (97 to 102 atoms): 633 to 4,512 s each on 16 vCPUs (AMD EPYC, Intel Xeon).", "r²SCAN response to a field in VASP, 4 runs (97 to 102 atoms): 1,429 to 3,765 s each on 16 vCPUs (AMD EPYC, Intel Xeon).", "r²SCAN+rVV10 force constants in VASP, 4 runs (97 to 102 atoms): 1,358 to 2,393 s each on 16 vCPUs (AMD EPYC, Intel Xeon).", "r²SCAN+rVV10 elastic constants in VASP, 6 runs (97 to 102 atoms): 2,163 to 3,227 s each on 16 vCPUs (AMD EPYC, Intel Xeon).", "HSE06 levels in VASP, 4 runs (97 to 102 atoms): 280 to 485 s each on 16 vCPUs (AMD EPYC, Intel Xeon).", "r²SCAN optical spectrum in VASP, 4 runs (97 to 102 atoms): 1,306 to 2,470 s each on 16 vCPUs (AMD EPYC, Intel Xeon)."]}